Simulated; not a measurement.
{"formula": "LuNbO4", "space_group": "I4_1/a", "property": "point defect", "of": {"defect": "O vacancy"}, "method": {"name": "DD-RSH-CAM supercell at one k-point, with the atoms held where r²SCAN left them after a search in PBEsol, and corrected for its size", "program": "VASP 6.6.1, with our DFT code for the band gap and the permittivities, and pydefect 0.10.1 for the correction", "known_error": "Seven anion vacancies' levels were 0.2 eV from measured ones on average."}, "notes": ["Charges from +2 to 0 were calculated, in a supercell of 60 atoms whose images lie 9.8 Å apart. There, at one mean-value k-point, away from Γ, VASP relaxed six defect structures with PBEsol, and then, with r²SCAN, the best at each charge that the defect held. A relaxation stops, often at its first step in the second functional, once it is predicted to gain under 4 meV more in the first or 8 meV in the second, and that gain is counted. One that runs out of steps may have up to 50 meV left. The size correction (after Kumagai and Oba) uses a static permittivity of 15 to 23 by axis.", "VASP then ran DD-RSH-CAM on three of the defect's structures and on the perfect cell, with the atoms held. Those are the states that were stable in r²SCAN or might become so, and the hybrid hasn't tested any other charge. The valence-band top is the perfect cell's highest level, moved by r²SCAN's step from its k-point to the true top, and the gap of 6.5 eV is DD-RSH-CAM's by our DFT code. DD-RSH-CAM's share of exact exchange falls from 100% at short range to 22% at long range, which is the inverse of the crystal's electronic permittivity, and is half way between at 0.3 Å. Where a band edge is made of d levels whose shell isn't full, DD-RSH-CAM's gap can be far too wide: by 1 to 3 eV in the monoxides from MnO to NiO (Liu et al., 2020, J. Phys.: Condens. Matter 32, 015502). In our tests it is 0.7 eV too wide in TiO₂, whose shell is empty, and in LiCoO₂, whose cobalt has no moment, it is 6.5 eV where HSE06 gives 4.2.", "The remaining notes are on the crystal's structure and ground state.", "In a wide-gap oxide of Ti, V, Nb, Ta, Mo or W, the gap in r²SCAN is typically 0 to 15% below the measured edge of absorption, by our tests."], "caution": "Some of these results are doubtful; see the notes after them.", "structure": {"origin_choice": 2, "cell": {"a": 5.134, "c": 10.816}, "sites": [["Lu", "4a", 0, 0.25, 0.125], ["Nb", "4b", 0, 0.25, 0.625], ["O", "16f", 0.1828, 0.0024, 0.2845]], "relaxed_in": "r²SCAN", "starting_structure": "a guess, made by putting other elements into another crystal's structure, and relaxing or resizing it with learned potentials"}, "values": {"host_band_gap_eV": 6.46, "stable_charges": [2, 1, 0], "further_charges_may_be_stable": true, "transition_levels": [{"charges": "+2/+1", "above_valence_band_eV": 3.9, "below_conduction_band_eV": 2.56}, {"charges": "+1/0", "above_valence_band_eV": 4.81, "below_conduction_band_eV": 1.65}]}, "ground_state": {"method": "r²SCAN", "program": "our DFT code", "energy_above_hull_meV_per_atom": 0, "magnetic_order": "none"}, "notes_on_the_results": {"notes": ["As the Fermi level rises through the gap, the defect's charge goes from +2 to +1, then 0. (+2/+1) lies 3.90 eV above the valence-band top and 2.56 eV below the conduction-band bottom. (+1/0) lies 4.81 eV above the valence-band top and 1.65 eV below the conduction-band bottom. No negative state was found to be stable in the gap.", "Counting from the valence-band top, the study from r²SCAN's energies, in HSE06's gap of 5.4 eV, has (+2/+1) at 3.31 eV; (+1/0) at 4.01 eV. That puts (+2/+1) 2.04 eV and (+1/0) 1.34 eV below HSE06's conduction-band bottom.", "At a charge of +2, its nearest Nb (at first 1.88 Å away) moves about 0.35 Å outwards, and its nearest Lu (at first 2.29 Å away) moves about 0.2 Å outwards. At a charge of +1, with one unpaired electron and 81% of the atoms' spin on one Nb, its nearest Nb (at first 1.88 Å away) moves by under 0.05 Å on average, and its nearest Lu (at first 2.29 Å away) moves about 0.15 Å outwards. At a charge of 0, its nearest Nb (at first 1.88 Å away) moves about 0.1 Å inwards, and its nearest Lu (at first 2.29 Å away) moves about 0.05 Å outwards.", "At a charge of +2, DD-RSH-CAM leaves a force of 0.7 eV/Å, net of any in the perfect cell, on an atom, so that state might gain up to some tenths of an eV by relaxing.", "No run was made at a negative charge, since the search stops where PBEsol shows no level of the defect's own for more electrons, so such a state isn't ruled out.", "Another form of this crystal is 2 meV per atom lower, so this one may be unstable to a distortion that this supercell can't hold."]}, "run_times": {"this_property": ["Our DFT code, r²SCAN DFPT permittivity and Born charges with their ground state (12 atoms, 75 k-points, further k-points of its own for the field's response): 14 s on 16 vCPUs (Intel Xeon).", "Our DFT code, RPA@r²SCAN dielectric matrix at one q-point with its ground state (12 atoms, 9 k-points, 1,280 empty bands, 150 eV screening cutoff): 18 s on 16 vCPUs (AMD EPYC).", "Our DFT code, DD-RSH-CAM single point (12 atoms, 32 k-points): 18 s on 16 vCPUs (AMD EPYC).", "Our DFT code, DD-RSH-CAM's screened stand-in single point with band energies (12 atoms, 32 k-points, bands at 2 k-points): 35 s on 16 vCPUs (AMD EPYC).", "Our DFT code, r²SCAN single point (12 atoms, 75 k-points): 7 s on 4 vCPUs (AMD EPYC).", "Our DFT code, HSE06 single point with band energies (12 atoms, 32 k-points, bands at 2 k-points): 26 s on 16 vCPUs (AMD EPYC).", "Our DFT code, r²SCAN single point with band energies (12 atoms, 128 k-points, bands at 4 k-points): 8 s on 4 vCPUs (AMD EPYC).", "Our DFT code, r²SCAN DFPT Γ-point phonons, permittivity and Born charges with their ground state (12 atoms, 75 k-points, further k-points of its own for the field's response): 24 s on 16 vCPUs (AMD EPYC).", "pydefect, finite-size charge corrections, 8 runs: 2 to 3 s each on 4 vCPUs (AMD EPYC), summing to 18 s.", "Its runs, timed or not, include those on the perfect crystal, and the semilocal search for the defect's structures."]}}